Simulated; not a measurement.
{"formula": "SrCaAu4Sn2", "space_group": "R-3m", "property": "relaxed structure and formation energy", "method": {"name": "r²SCAN", "program": "our DFT code", "known_error": "On alloys and other crystals with few anions or none in our tests, it missed measured formation enthalpies by 0.05 eV per atom and volumes by 1.5% on average. Its competing phases and elements may have used any of our builds. Put on one zero, their energies agreed within 0.13 meV per atom in nine of ten, but about one magnetic run in fifty ended in another state."}, "notes": ["DFT took every step of the relaxation. No distortion of lower symmetry was looked for, except any that an order of spins or orbitals brings, so the crystal may be unstable against one.", "The values with spin–orbit coupling rest on a further run, with no atom moved. All the others leave it out. In our tests on six compounds, our DFT code and VASP differed by 0.01 eV per atom on average in the coupling's effect on the formation energy.", "The hull is built from a list of measured and predicted phases of these elements, in the same method. Most of those were relaxed by a learned potential and then loosely by DFT, which in a few left the potential's cell as it was.", "In our tests the cohesive energies of 22 transition metals missed by 0.4 eV per atom on average, and a compound carries its elements' errors in proportion.", "The states at the Fermi level are averaged over about 0.1 eV.", "A label such as Au1 counts that element's sites, in the structure's order.", "The formation energy is relative to fcc Sr (ferromagnetic in r²SCAN, unlike the real metal; the moments lower that metal by about 8 meV per Sr atom), fcc Ca, fcc Au and grey Sn.", "Our list of phases has no other structure of this formula, so none was compared.", "r²SCAN puts grey tin, the reference for Sn, about 0.1 eV per atom too far below white tin, the metal (against the real difference in Mehl et al., arXiv:2010.07168). So a metal's formation energy can be about 0.1 eV too high for each Sn atom, as our fit to measured intermetallics also finds, with a wide scatter. That changes its energy above the hull only where elemental Sn is a competing phase."], "values": {"formation_energy_eV_per_atom": -0.572, "energy_above_hull_meV_per_atom": 84, "cohesive_energy_eV_per_atom": 3.58, "band_gap_eV": 0.0, "states_at_fermi_level_per_eV_per_atom": 0.35, "unenhanced_sommerfeld_coefficient_mJ_per_K2_per_mol_of_atoms": 0.83, "density_g_per_cm3": 10.37, "volume_Å3_per_atom": 23.08, "magnetic_order": "none", "formation_energy_with_spin_orbit_eV_per_atom": -0.558, "band_gap_with_spin_orbit_eV": 0.0, "states_at_fermi_level_with_spin_orbit_per_eV_per_atom": 0.37, "dimensions_of_bonding": 3, "is_polar": false, "nearest_neighbours_Å": {"Ca–Au": 2.9, "Au–Sn": 2.95, "Sr–Au": 3.22}, "neighbours": {"Sr": "8 Au (6 at 3.22 and 2 at 3.42 Å) and 6 Sn at 3.68 Å", "Ca": "8 Au (2 at 2.90 and 6 at 3.01 Å) [cube]", "Au1": "3 Ca at 3.01 Å, 4 Sn (3 at 3.02 and 1 at 3.09 Å), 6 Au (3 at 3.40 and 3 at 3.49 Å) and 1 Sr at 3.42 Å", "Au2": "1 Ca at 2.90 Å, 3 Sn at 2.95 Å, 3 Sr at 3.22 Å and 3 Au at 3.40 Å", "Sn": "7 Au (3 at 2.95, 3 at 3.02 and 1 at 3.09 Å), 3 Ca at 3.51 Å and 3 Sr at 3.68 Å"}, "lowest_mixture_of_other_formulas": [{"formula": "Sr3Au8Sn3", "space_group": "Pnnm", "share_of_atoms": 0.547, "formation_energy_eV_per_atom": -0.597, "structure_is_from": "the Materials Project"}, {"formula": "CaAuSn", "space_group": "Pnma", "share_of_atoms": 0.281, "formation_energy_eV_per_atom": -0.802, "structure_is_from": "the Materials Project"}, {"formula": "Ca4Au10Sn3", "space_group": "Cmce", "share_of_atoms": 0.133, "formation_energy_eV_per_atom": -0.61, "structure_is_by_analogy": true}, {"formula": "SrAu2Sn2", "space_group": "P4/nmm", "share_of_atoms": 0.039, "formation_energy_eV_per_atom": -0.585, "structure_is_from": "the Materials Project"}], "energy_above_that_mixture_meV_per_atom": 84}, "structure": {"cell": {"a": 4.904, "c": 26.599}, "sites": [["Sr", "3a", 0, 0, 0], ["Ca", "3b", 0, 0, 0.5], ["Au", "6c", 0, 0, 0.1285], ["Au", "6c", 0, 0, 0.3909], ["Sn", "6c", 0, 0, 0.2447]], "relaxed_in": "r²SCAN", "before_relaxation": {"source": "a calculated one from the Alexandria database", "space_group": "R-3m", "cell": {"a": 5.011, "c": 25.953}, "sites": [["Sr", "3a", 0, 0, 0], ["Ca", "3b", 0, 0, 0.5], ["Au", "6c", 0, 0, 0.129], ["Au", "6c", 0, 0, 0.3868], ["Sn", "6c", 0, 0, 0.246]]}}, "notes_on_the_results": {"notes": ["No lower state came from starting with parallel or opposed spins."]}, "run_times": {"relaxation_and_ground_state": ["The learned potential PET-MAD, first guess at the structure, which DFT may not use (8 atoms): 10 s on 4 vCPUs (AMD EPYC).", "Our DFT code, r²SCAN single point, 18 runs: from 7 s (8 atoms, 49 k-points, spin-polarised) to 26 s (16 atoms, 98 k-points, spin-polarised, light settings) on 4 vCPUs (AMD EPYC), summing to 4.3 min.", "Our DFT code, r²SCAN single point, 6 runs (16 atoms, spin-polarised, light settings): from 13 s (121 k-points) to 33 s (128 k-points) on 16 vCPUs, summing to 2.0 min.", "Our DFT code, r²SCAN relaxation, 3 runs (8 atoms): from 10 s (256 k-points, 6 steps) to 14 s (500 k-points, 6 steps) on 16 vCPUs, summing to 34 s.", "Our DFT code, r²SCAN relaxation (8 atoms, 108 k-points, 4 steps): 12 s on 4 vCPUs (AMD EPYC).", "Our DFT code, r²SCAN single point with band energies (8 atoms, 256 k-points, bands at 150 k-points): 7 s on 16 vCPUs (AMD EPYC).", "Our DFT code, r²SCAN single point with density of states (8 atoms, 108 k-points, 864-point k-mesh for the density of states): 16 s on 4 vCPUs (AMD EPYC).", "Our DFT code, r²SCAN+SOC single point with density of states (8 atoms, 108 k-points, 864-point k-mesh for the density of states): 22 s on 16 vCPUs (AMD EPYC).", "Together these used 69 vCPU-minutes."]}}